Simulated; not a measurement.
{"formula": "Li3PuSb2", "space_group": "P-3m1", "property": "plasma frequency and Fermi velocity", "method": {"name": "r²SCAN", "program": "The DFT code and BoltzTraP2 26.3.1", "known_error": "In our tests on 28 metals, its plasma frequencies missed the measured ones by 13% in the median and were mostly too high, most of all in the magnets Fe and FeSn, at 1.7 and 2.6 times the measured."}, "notes": ["BoltzTraP2 interpolated the bands from 614 irreducible k-points. The sums over the Fermi surface are at 300 K, without spin–orbit coupling, averaged over magnetic domains. The plasma frequency is Drude's, unscreened. All electrons are taken to have one mean free path λ, which isn't calculated. Correlations that make electrons heavier are left out.", "In reality an actinide's 5f bands are much changed by spin–orbit coupling and by correlation, which are left out, so these figures are only a rough guide wherever those bands reach the Fermi level.", "These are the figures of the magnetic order that is given, and can change much with that order.", "The remaining notes are on the crystal's structure and ground state.", "A partly filled 5f shell has several states in r²SCAN, and a calculation can end in one that is up to 0.1 eV per atom above the lowest, with another gap and another ranking of the magnetic orders. In our tests, r²SCAN's volumes for metals with moments on plutonium ran from 6% too small to 10% too large.", "The ground state's moments on plutonium are the spins alone, without the orbital moments that spin–orbit coupling brings. The real moments on plutonium, and their order, may be quite different, and in many such metals they vanish.", "DFT can miss strong correlation in the 5f bands of plutonium, so the real states at the Fermi level may be quite different.", "r²SCAN can give a metal moments that are too large, or that the real one lacks, and can choose the wrong order."], "caution": "Some of these results are doubtful; see the notes after them.", "values": {"plasma_frequency_eV": 0.59, "rms_fermi_velocity_1e5_m_per_s": 2.1, "resistivity_times_mean_free_path_1e-16_ohm_m2": 560, "lowest_plasma_frequency_eV": 0.35, "highest_plasma_frequency_eV": 0.68, "resistivity_times_mean_free_path_along_best_axis_1e-16_ohm_m2": 432, "resistivity_times_mean_free_path_along_worst_axis_1e-16_ohm_m2": null}, "structure": {"cell": {"a": 4.593, "c": 7.296}, "sites": [["Li", "1a", 0, 0, 0], ["Li", "2d", "1/3", "2/3", 0.1458], ["Pu", "1b", 0, 0, 0.5], ["Sb", "2d", "1/3", "2/3", 0.7521]], "relaxed_in": "r²SCAN", "starting_structure": "a calculated one from the Open Quantum Materials Database"}, "ground_state": {"method": "r²SCAN", "program": "dft", "energy_above_hull_meV_per_atom": 0, "magnetic_order": "antiferromagnetic", "kind_of_order_is_decided_in_this_method": false}, "notes_on_the_results": {"notes": ["The plasma frequency is 0.68 eV in the ab plane and 0.35 along c, with a root mean square of 0.59. On their own k-mesh, these sums have 0.067 states per eV and atom at the Fermi level.", "The resistivity times λ is 432 × 10⁻¹⁶ Ω m² in the ab plane and 1400 along c, with a harmonic mean of 560. A product of over 999 isn't given as a value, since it is only rough, and the k-mesh's noise can make it far too low.", "In this method it has few carriers, whose number rests on a slight overlap of the bands, so these figures are only rough.", "The remaining notes are on the crystal's structure and ground state.", "The magnetic order is undecided, since the lowest states are too close to rank with confidence.", "The ground state's bands, in r²SCAN, touch or overlap only slightly, and that functional can close a real gap.", "Spin–orbit coupling takes the ground state's density of states at the Fermi level from 0.08 to 0.00 per eV per atom."]}, "run_times": {"this_property": ["r²SCAN single point with band energies, 5 runs (12 atoms, 384 k-points, spin-polarised): from 38 s (bands at 85 k-points) to 81 s (bands at 320 k-points) on 16 vCPUs, summing to 4.9 min.", "BoltzTraP2, band interpolation and Boltzmann transport, 3 runs (12 atoms, 8 bands): from 3 s (85 irreducible k-points) to 5 s (614 irreducible k-points) on 4 vCPUs (AMD EPYC), summing to 11 s.", "Together these used 79 vCPU-minutes."]}}